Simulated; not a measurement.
{"molecule": "WO2Et2", "what": "How diethyldioxotungsten ionises, takes up an electron and breaks into ions, in the gas", "formula": "C4H10O2W", "ligands": {"Et": "ethyl"}, "about": "Each species is calculated as one molecule in vacuum, in its lowest form found. Molecules are chosen to fill series, and some have never been made.", "series": ["The ions of WO2X2, in the gas", "Ions by the loss of O from WO2X2, in the gas", "Ions by the loss of X from WO2X2, in the gas"], "method": {"program": "PySCF 2.15.1, with density fitting. Our own code converges most of its orbitals, by direct minimisation, moves the atoms, and does some of its sums in a faster order.", "structures": "Relaxed in ωB97X-D3(BJ) and def2-TZVP (def2-SVP on C and H past 12 atoms), with core potentials beyond Kr, and with diffuse s and p functions for an anion. Differences of its forces gave the harmonic vibrations. Hirshfeld's charges and spins rest on spherical, spin-restricted Hartree–Fock atoms in their ground configurations, with fractional fillings.", "search": "A neutral's shapes, conformers and spins were searched with the learned potential OrbMol-v2, and then with DFT. Each ion was relaxed in its likely spins, first in def2-SVP, from the neutral's structure, from forms that the potential proposed and, with up to 8 atoms, from stretched and bent ones. It's the lowest form that any start reached, even if its bonds changed. Other isomers weren't searched for, and may lie lower.", "energies": "Differences of single points on those structures, with all electrons and scalar relativity (X2C), in x2c-TZVPPall with diffuse s, p and d functions (on H, x2c-TZVPall with a diffuse s). Each electronic state is the lowest found in ωB97X-D3(BJ), and the other methods start from it. Open shells are unrestricted, and so is a singlet where that was found to lower it. The main method is ωB97M-V, whose VV10 term is added after convergence, and B2GP-PLYP is a double hybrid. Each species has the spin that is lowest in ωB97M-V, unless all three other functionals put another lower. PBE0, and r²SCAN more so, tend to spread a hole or an extra electron too widely, which makes such ions too stable. An anion counts only if it holds its electron, in ωB97M-V and at its own structure, since the energy of one that doesn't depends on the basis.", "CCSD(T)": "On BHandHLYP's determinant of the same state, in x2c-QZVPPall with diffuse s to f functions (on H, x2c-TZVPPall with diffuse s and p). The empty orbitals are cut to the natural ones with fillings over about 10⁻⁴, and MP2 adds the rest. The valence is correlated, with the outer core of groups 1 to 12 and the filled d shell of groups 13 and 14. It isn't extrapolated to a complete basis.", "shared_terms": "Every method's value includes the same spin–orbit shift, from two-component X2C with Boettger's screening, in a split-valence basis, with 30% exact and 70% non-collinear Slater exchange, whose spin part is scaled where a transition metal's spin would otherwise change. In tests that scaling itself lowered a state by up to 0.14 eV (2% of an ionisation energy), and which states had it isn't recorded. The shift can also miss much of a degenerate level's lowering, which matters most in small radicals of heavy metals. Adiabatic values and thresholds are for 0 K, with the same unscaled zero-point energies. Vertical ones have none. An affinity is positive where the anion lies below the neutral.", "neutrals_whose_search_was_refined_in_PBE0-D3(BJ)_in_dft": ["WO2Et2", "WO2Et", "C2H5"]}, "checks_against_measurements": ["On 24 measured vertical ionisation energies of transition metals' compounds (d⁰ and d¹⁰ halides and oxides, metallocenes and two carbonyls), ωB97M-V is off by a mean of 0.22 eV (2.3%), which passes the limit of 5% that was set beforehand, as do its trends. It had no case like this one, so this counts as unchecked.", "On 23 measured adiabatic ionisation energies of transition metals' compounds (small oxides, carbonyls, Cp compounds and three monofluorides), ωB97M-V is off by a mean of 0.22 eV (2.9%), which passes the limit of 5% that was set beforehand, as do its trends. It had no case like this one, so this counts as unchecked.", "On 36 measured adiabatic electron affinities of transition metals' compounds (mostly oxides and carbonyls, with only two halides), ωB97M-V is off by a mean of 0.20 eV (9.8%), which passes the limit of 12% that was set beforehand, as do its trends. It had no case like this one, so this counts as unchecked.", "On 14 measured vertical detachment energies (two thirds of them of metal halides' closed-shell anions), ωB97M-V is off by a mean of 0.13 eV (2.7%), but that is too few to judge. It gave no value for 1 more. Its mean signed error is -2.0%, and its largest is 0.22 eV. Its differences between related molecules are 17% off, and 5 of the 5 that are clearly not zero have the right sign. The other methods' mean errors are PBE0-D3(BJ) 11.1% on 14, r²SCAN-D4 15.0% on 14, B2GP-PLYP-D3(BJ) 5.4% on 14, CCSD(T) 1.2% on 14.", "On 16 measured thresholds of dissociative ionisation (of halomethanes, three hydrides and three carbonyls), ωB97M-V is off by a mean of 0.25 eV (2.1%), which passes the limit of 3% that was set beforehand, as do its trends. It had no case like this one, so this counts as unchecked.", "Vertical affinities and the other thresholds have no check of their own."], "check_of_the_search": "120 of these molecules, of up to 25 atoms, were drawn at random and calculated again from other starts, with twice the search. Of 63 main-group ones, 59 kept their ionisation energies and adiabatic affinity within 0.05 eV (about 0.5% of an ionisation energy), and in 1 a value changed by over 0.2 eV or only one search found the ion. Of 57 with a transition metal, 54 kept their ionisation energies and adiabatic affinity within 0.05 eV (about 0.5% of an ionisation energy), and in none a value changed by over 0.2 eV or only one search found the ion.", "check_in_a_second_code": "Psi4 1.11 repeated ωB97M-V's single points for 56 small molecules drawn at random, from its own first guess and with no search for the electronic state. Of 99 adiabatic ionisation energies and affinities, 88 agree within 0.02 eV (about 0.2% of an ionisation energy, or 1% of an affinity), and 9 differ by over 0.1 eV. In 8 of those Psi4's total energies are the higher, as they would be if it stopped in a higher state. The median difference is 0.3 meV. ", "doubts": ["Some of these results are doubtful; see the notes after them."], "ionisation": {"vertical_ionisation_energy": {"eV": {"ωB97M-V": 10.29, "PBE0-D3(BJ)": 9.89, "r²SCAN-D4": 9.62, "B2GP-PLYP-D3(BJ)": 10.32, "CCSD(T)": 10.13}, "agreement": "They agree on its sign, and span 0.70 eV (7% of ωB97M-V's).", "of_which_eV": {"spin–orbit": 0.01}}, "adiabatic_ionisation_energy": {"the_ion_is": "rearranged", "eV": {"ωB97M-V": 9.49, "PBE0-D3(BJ)": 9.3, "r²SCAN-D4": 9.14, "B2GP-PLYP-D3(BJ)": 9.34, "CCSD(T)": 9.44}, "agreement": "They agree on its sign, and span 0.35 eV (4% of ωB97M-V's).", "of_which_eV": {"zero-point": -0.08, "spin–orbit": 0.01}}, "the_ion's_relaxation_from_the_neutral's_structure_in_ωB97M-V_eV": -0.72, "the_orbital_that_is_emptied_in_ωB97M-V": {"percent_on": {"C 2p": 54, "O 2p": 24, "H 1s": 9, "W 5d": 9}, "rms_radius_Å": 2.2, "without_that_electron_it_is_a": "doublet"}, "notes": ["WO2Et2⁺ has 1 new W–H contact at a bonding distance (2.17 Å).", "A spectrum is unlikely to show the adiabatic value, since that form is so unlike the neutral, and a barrier may lie between them."]}, "attachment": {"vertical_electron_affinity": {"eV": {"ωB97M-V": 0.73, "PBE0-D3(BJ)": 0.62, "r²SCAN-D4": 0.53, "B2GP-PLYP-D3(BJ)": 0.4, "CCSD(T)": 0.54}, "agreement": "They agree on its sign, and span 0.33 eV (45% of ωB97M-V's).", "of_which_eV": {"spin–orbit": 0.01}}, "adiabatic_electron_affinity": {"eV": {"ωB97M-V": 1.34, "PBE0-D3(BJ)": 1.17, "r²SCAN-D4": 1.07, "B2GP-PLYP-D3(BJ)": 1.06, "CCSD(T)": 1.25}, "agreement": "They agree on its sign, and span 0.28 eV (21% of ωB97M-V's).", "of_which_eV": {"zero-point": 0.06, "spin–orbit": -0.03}}, "anion's_vertical_detachment_energy": {"eV": {"ωB97M-V": 2.02, "PBE0-D3(BJ)": 1.87, "r²SCAN-D4": 1.75, "B2GP-PLYP-D3(BJ)": 1.68, "CCSD(T)": 1.82}, "agreement": "They agree on its sign, and span 0.34 eV (17% of ωB97M-V's).", "of_which_eV": {"spin–orbit": 0.0}}, "the_ion's_relaxation_from_the_neutral's_structure_in_ωB97M-V_eV": -0.59, "the_extra_electron's_orbital_in_the_relaxed_anion_in_ωB97M-V": {"percent_on": {"W 5d": 70, "O 2p": 10, "C 2p": 6, "W 6s": 6}, "rms_radius_Å": 1.6, "without_that_electron_it_is_a": "singlet"}}, "breaking": {"a_threshold_is": "The least energy that an electron has to bring, for two parts at rest in their lowest forms. An ion can appear later than that, since no barrier or rate of breaking is calculated, and attachment happens only at the molecule's resonances, which aren't calculated either. A negative threshold means that the step gives out energy. To break a bond into neutrals or an ion pair, an electron usually has to excite the molecule first, which can take several eV more than the energy given. Only the breaks that are listed were calculated, and another, such as one within a ligand or the loss of H2 or HX, may need less.", "breaks": [{"parts": [{"species": "W(O)Et2", "name": "diethyloxotungsten", "spins": {"W(O)Et2": "singlet", "W(O)Et2⁺": "doublet", "W(O)Et2⁻": "doublet"}, "in_ωB97M-V_eV": {"adiabatic ionisation energy, to W(O)Et2⁺ (rearranged)": 6.46, "adiabatic electron affinity, to W(O)Et2⁻ (rearranged)": 2.33}, "notes": ["W(O)Et2 has 1 further W–C contact at a bonding distance (2.36 Å) and 1 further W–H contact at a bonding distance (1.86 Å).", "W(O)Et2⁺ has 1 new W–C contact at a bonding distance (2.45 Å) and 1 new W–H contact at a bonding distance (2.05 Å).", "W(O)Et2⁻ has 1 stretched or broken C–H bond (2.81 Å)."]}, {"species": "O", "name": "oxygen atom", "spins": {"O": "triplet", "O⁺": "quartet", "O⁻": "doublet"}, "in_ωB97M-V_eV": {"adiabatic ionisation energy": 13.79, "adiabatic electron affinity": 1.47}}], "thresholds": [{"bond dissociation energy at 0 K": "WO2Et2 → W(O)Et2 + O", "eV": {"ωB97M-V": 7.54, "PBE0-D3(BJ)": 7.56, "r²SCAN-D4": 7.91, "B2GP-PLYP-D3(BJ)": 7.82, "CCSD(T)": 7.66}, "agreement": "They agree on its sign, and span 0.37 eV (5% of ωB97M-V's).", "of_which_eV": {"zero-point": -0.18, "spin–orbit": 0.01}}, {"dissociative ionisation": "e⁻ + WO2Et2 → W(O)Et2⁺ (rearranged) + O + 2 e⁻", "eV": {"ωB97M-V": 14.0, "PBE0-D3(BJ)": 13.88, "r²SCAN-D4": 14.16, "B2GP-PLYP-D3(BJ)": 14.22, "CCSD(T)": 14.18}, "agreement": "They agree on its sign, and span 0.34 eV (2% of ωB97M-V's).", "of_which_eV": {"zero-point": -0.12, "spin–orbit": 0.04}, "dissociation_energy_of_WO2Et2⁺_into_these_in_ωB97M-V_eV": 4.51}, {"dissociative ionisation": "e⁻ + WO2Et2 → W(O)Et2 + O⁺ + 2 e⁻", "eV": {"ωB97M-V": 21.33, "PBE0-D3(BJ)": 21.39, "r²SCAN-D4": 21.6, "B2GP-PLYP-D3(BJ)": 21.47, "CCSD(T)": 21.16}, "agreement": "They agree on its sign, and span 0.44 eV (2% of ωB97M-V's).", "of_which_eV": {"zero-point": -0.18, "spin–orbit": 0.01}, "dissociation_energy_of_WO2Et2⁺_into_these_in_ωB97M-V_eV": 11.84}, {"dissociative attachment": "e⁻ + WO2Et2 → W(O)Et2⁻ (rearranged) + O", "eV": {"ωB97M-V": 5.21, "PBE0-D3(BJ)": 5.35, "r²SCAN-D4": 5.68, "B2GP-PLYP-D3(BJ)": 5.65, "CCSD(T)": 5.4}, "agreement": "They agree on its sign, and span 0.47 eV (9% of ωB97M-V's).", "of_which_eV": {"zero-point": -0.29, "spin–orbit": 0.05}, "dissociation_energy_of_WO2Et2⁻_into_these_in_ωB97M-V_eV": 6.55}, {"dissociative attachment": "e⁻ + WO2Et2 → W(O)Et2 + O⁻", "eV": {"ωB97M-V": 6.07, "PBE0-D3(BJ)": 6.19, "r²SCAN-D4": 6.42, "B2GP-PLYP-D3(BJ)": 6.45, "CCSD(T)": 6.26}, "agreement": "They agree on its sign, and span 0.38 eV (6% of ωB97M-V's).", "of_which_eV": {"zero-point": -0.18, "spin–orbit": 0.01}, "dissociation_energy_of_WO2Et2⁻_into_these_in_ωB97M-V_eV": 7.41}, {"ion pair": "e⁻ + WO2Et2 → W(O)Et2⁺ (rearranged) + O⁻ + e⁻", "eV": {"ωB97M-V": 12.53, "PBE0-D3(BJ)": 12.52, "r²SCAN-D4": 12.67, "B2GP-PLYP-D3(BJ)": 12.85, "CCSD(T)": 12.79}, "agreement": "They agree on its sign, and span 0.33 eV (3% of ωB97M-V's).", "of_which_eV": {"zero-point": -0.12, "spin–orbit": 0.04}}]}, {"parts": [{"species": "WO2Et", "name": "ethyldioxotungsten", "spins": {"WO2Et": "doublet", "WO2Et⁺": "singlet", "WO2Et⁻": "singlet"}, "in_ωB97M-V_eV": {"adiabatic ionisation energy": 8.33, "adiabatic electron affinity, to WO2Et⁻ (rearranged)": 3.08}, "notes": ["WO2Et has 1 further W–C contact at a bonding distance (2.49 Å) and 1 further W–H contact at a bonding distance (2.07 Å).", "WO2Et⁻ has 1 stretched or broken C–H bond (2.53 Å)."]}, {"species": "C2H5", "name": "ethyl radical", "spins": {"C2H5": "doublet", "C2H5⁺": "singlet", "C2H5⁻": "singlet"}, "in_ωB97M-V_eV": {"adiabatic ionisation energy": 7.99, "adiabatic electron affinity": -0.24}}], "thresholds": [{"bond dissociation energy at 0 K": "WO2Et2 → WO2Et + C2H5", "eV": {"ωB97M-V": 3.19, "PBE0-D3(BJ)": 3.14, "r²SCAN-D4": 3.03, "B2GP-PLYP-D3(BJ)": 3.28, "CCSD(T)": 3.21}, "agreement": "They agree on its sign, and span 0.25 eV (8% of ωB97M-V's).", "of_which_eV": {"zero-point": -0.17, "spin–orbit": 0.01}}, {"dissociative ionisation": "e⁻ + WO2Et2 → WO2Et⁺ + C2H5 + 2 e⁻", "eV": {"ωB97M-V": 11.51, "PBE0-D3(BJ)": 11.39, "r²SCAN-D4": 11.26, "B2GP-PLYP-D3(BJ)": 11.33, "CCSD(T)": 11.38}, "agreement": "They agree on its sign, and span 0.25 eV (2% of ωB97M-V's).", "of_which_eV": {"zero-point": -0.15, "spin–orbit": -0.01}, "dissociation_energy_of_WO2Et2⁺_into_these_in_ωB97M-V_eV": 2.03}, {"dissociative ionisation": "e⁻ + WO2Et2 → WO2Et + C2H5⁺ + 2 e⁻", "eV": {"ωB97M-V": 11.18, "PBE0-D3(BJ)": 11.3, "r²SCAN-D4": 11.32, "B2GP-PLYP-D3(BJ)": 11.37, "CCSD(T)": 11.3}, "agreement": "They agree on its sign, and span 0.19 eV (2% of ωB97M-V's).", "of_which_eV": {"zero-point": -0.13, "spin–orbit": 0.01}, "dissociation_energy_of_WO2Et2⁺_into_these_in_ωB97M-V_eV": 1.69}, {"dissociative attachment": "e⁻ + WO2Et2 → WO2Et⁻ (rearranged) + C2H5", "eV": {"ωB97M-V": 0.11, "PBE0-D3(BJ)": 0.21, "r²SCAN-D4": 0.13, "B2GP-PLYP-D3(BJ)": 0.27, "CCSD(T)": 0.14}, "agreement": "They agree on its sign, and span 0.16 eV (145% of ωB97M-V's).", "of_which_eV": {"zero-point": -0.27, "spin–orbit": 0.02}, "dissociation_energy_of_WO2Et2⁻_into_these_in_ωB97M-V_eV": 1.44}, {"dissociative attachment": "e⁻ + WO2Et2 → WO2Et + C2H5⁻", "eV": {"ωB97M-V": 3.43, "PBE0-D3(BJ)": 3.53, "r²SCAN-D4": 3.47, "B2GP-PLYP-D3(BJ)": 3.62, "CCSD(T)": 3.43}, "agreement": "They agree on its sign, and span 0.19 eV (6% of ωB97M-V's).", "of_which_eV": {"zero-point": -0.21, "spin–orbit": 0.01}, "dissociation_energy_of_WO2Et2⁻_into_these_in_ωB97M-V_eV": 4.77}, {"ion pair": "e⁻ + WO2Et2 → WO2Et⁻ (rearranged) + C2H5⁺ + e⁻", "eV": {"ωB97M-V": 8.1, "PBE0-D3(BJ)": 8.37, "r²SCAN-D4": 8.42, "B2GP-PLYP-D3(BJ)": 8.36, "CCSD(T)": 8.23}, "agreement": "They agree on its sign, and span 0.32 eV (4% of ωB97M-V's).", "of_which_eV": {"zero-point": -0.23, "spin–orbit": 0.02}}]}], "notes": ["In ωB97M-V the lowest dissociative ionisation here is e⁻ + WO2Et2 → WO2Et + C2H5⁺ + 2 e⁻, at 11.18 eV. Another is lower in r²SCAN-D4 and B2GP-PLYP-D3(BJ).", "In ωB97M-V the lowest dissociative attachment here is e⁻ + WO2Et2 → WO2Et⁻ (rearranged) + C2H5, at 0.11 eV. It's the lowest in the other methods too.", "Of the thresholds given, the lowest whose ion keeps its own bonds is e⁻ + WO2Et2 → WO2Et + C2H5⁻, at 3.43 eV."]}, "structures": [{"species": "WO2Et2", "spin": "singlet", "in_ωB97X-D3(BJ)": {"parts": [{"part": "W", "count": 1, "Hirshfeld_charge_e": 0.77}, {"part": "O", "count": 2, "distances_Å": {"W–O": 1.701}, "Hirshfeld_charge_e": -0.35}, {"part": "Et", "count": 2, "distances_Å": {"W–C": 2.108}, "Hirshfeld_charge_e": -0.04}], "angles_degrees": {"C–W–C": [111], "C–W–O": [108, 109, 110], "O–W–O": [111]}, "zero_point_energy_eV": 3.702, "atoms_Å": "W 0.000 0.000 0.000; O 1.372 -0.238 0.978; O 0.068 1.507 -0.786; C -1.421 -1.357 -2.221; C -0.079 -1.496 -1.484; H -2.283 -1.387 -1.532; H -1.572 -2.175 -2.944; H -1.476 -0.408 -2.777; H 0.012 -2.475 -0.980; H 0.773 -1.415 -2.178; C -1.878 -1.517 1.727; C -1.700 -0.067 1.246; H -1.971 -2.228 0.888; H -1.027 -1.843 2.346; H -2.790 -1.630 2.335; H -1.592 0.628 2.095; H -2.570 0.279 0.659"}}, {"species": "WO2Et2⁺", "spin": "doublet", "⟨S²⟩_in_ωB97M-V": 0.75, "starts_relaxed": {"by the learned potential": 28, "by DFT": 3}, "in_ωB97X-D3(BJ)": {"parts": [{"part": "W", "count": 1, "Hirshfeld_charge_e": 0.84, "Hirshfeld_spin": 0.19}, {"part": "O", "count": 2, "distances_Å": {"W–O": 1.685}, "Hirshfeld_charge_e": -0.27, "Hirshfeld_spin": 0.02}, {"part": "Et", "count": 1, "distances_Å": {"W–C": 2.367}, "Hirshfeld_charge_e": 0.44, "Hirshfeld_spin": 0.71}, {"part": "Et", "count": 1, "distances_Å": {"W–C": 2.078}, "Hirshfeld_charge_e": 0.26, "Hirshfeld_spin": 0.06}], "angles_degrees": {"C–W–C": [134], "C–W–O": [100, 106], "O–W–O": [109]}, "zero_point_energy_eV": 3.624, "atoms_Å": "W 0.000 0.000 0.000; O -1.444 -0.704 -0.507; O 1.287 -0.970 -0.490; C -0.188 -1.993 2.319; C -0.061 -0.525 2.308; H -1.127 -2.356 1.873; H 0.687 -2.512 1.900; H -0.229 -2.284 3.399; H 0.915 -0.077 2.564; H -0.952 0.084 2.542; C 0.248 2.501 0.267; C 0.182 1.771 -1.073; H 1.212 2.995 0.452; H -0.581 3.206 0.424; H 0.148 1.818 1.181; H -0.701 2.011 -1.679; H 1.100 1.833 -1.669"}}, {"species": "WO2Et2⁻", "spin": "doublet", "⟨S²⟩_in_ωB97M-V": 0.75, "starts_relaxed": {"by the learned potential": 28, "by DFT": 3}, "in_ωB97X-D3(BJ)": {"parts": [{"part": "W", "count": 1, "Hirshfeld_charge_e": 0.52, "Hirshfeld_spin": 0.81}, {"part": "O", "count": 2, "distances_Å": {"W–O": 1.749}, "Hirshfeld_charge_e": -0.49, "Hirshfeld_spin": 0.01}, {"part": "Et", "count": 2, "distances_Å": {"W–C": 2.175}, "Hirshfeld_charge_e": -0.27, "Hirshfeld_spin": 0.08}], "angles_degrees": {"C–W–C": [88], "C–W–O": [110, 111], "O–W–O": [122]}, "zero_point_energy_eV": 3.642, "atoms_Å": "W 0.000 0.000 0.000; O -0.857 1.370 -0.670; O 0.134 -0.255 1.725; C 2.981 0.856 -0.640; C 1.940 -0.227 -0.955; H 2.616 1.854 -0.939; H 3.951 0.693 -1.153; H 3.186 0.904 0.443; H 1.768 -0.277 -2.048; H 2.336 -1.223 -0.673; C -2.035 -2.315 -0.730; C -0.601 -1.837 -0.997; H -2.289 -3.254 -1.261; H -2.199 -2.492 0.347; H -2.770 -1.552 -1.041; H -0.449 -1.691 -2.084; H 0.119 -2.625 -0.702"}}], "notes_on_the_results": {"doubts": ["The triplet of W(O)Et2 lies too close to its singlet to be sure of its spin.", "In the reference determinant of B2GP-PLYP-D3(BJ), WO2Et2⁺ at the neutral's structure is a mixture of spins (⟨S²⟩ is 0.94, against 0.75 for a pure doublet), which makes B2GP-PLYP-D3(BJ) less sure."]}, "run_times": ["ωB97X-D3(BJ) relaxations of a neutral species, with its vibrations, and its single points in four functionals and with spin–orbit coupling, and its ions at that structure, its Hartree–Fock orbitals and its dipole in small fields, in PySCF, 3 runs (10 to 17 atoms): 882 to 1,174 s each on 8 vCPUs (AMD EPYC, Intel Xeon).", "CCSD(T) in a quadruple-zeta basis, in PySCF, 6 runs (17 atoms): 995 to 15,931 s each on 32 vCPUs (AMD EPYC, Intel Xeon).", "search over the ions' shapes, conformers and spins, with the learned potential OrbMol-v2, 4 runs (7 to 17 atoms): 40 to 89 s each on 4 vCPUs (AMD EPYC).", "ωB97X-D3(BJ) relaxations of a cation, with its vibrations, and its single points in four functionals and with spin–orbit coupling, in PySCF, 3 runs (10 to 17 atoms): 454 to 1,150 s each on 8 vCPUs (AMD EPYC).", "ωB97X-D3(BJ) relaxations of an anion, with its vibrations, and its single points in four functionals and with spin–orbit coupling, in PySCF, 3 runs (10 to 17 atoms): 805 to 1,184 s each on 8 vCPUs (AMD EPYC).", "search over shapes, conformers and spins, with the learned potential OrbMol-v2 (16 atoms): 105 s on 4 vCPUs (AMD EPYC).", "CCSD(T) in a quadruple-zeta basis, in PySCF, 12 runs (10 to 16 atoms): 244 to 10,351 s each on 16 vCPUs (AMD EPYC).", "ωB97X-D3(BJ) relaxations of a neutral species, with its vibrations, and its single points in four functionals and with spin–orbit coupling, and its ions at that structure, its Hartree–Fock orbitals and its dipole in small fields, in PySCF, 2 runs (1 to 7 atoms): 36 to 108 s each on 4 vCPUs (AMD EPYC).", "CCSD(T) in a quadruple-zeta basis, in PySCF, 6 runs (1 to 7 atoms): 5 to 39 s each on 4 vCPUs (AMD EPYC).", "ωB97X-D3(BJ) relaxations of a cation, with its vibrations, and its single points in four functionals and with spin–orbit coupling, in PySCF, 2 runs (1 to 7 atoms): 7 to 83 s each on 4 vCPUs (AMD EPYC).", "ωB97X-D3(BJ) relaxations of an anion, with its vibrations, and its single points in four functionals and with spin–orbit coupling, in PySCF, 2 runs (1 to 7 atoms): 10 to 101 s each on 4 vCPUs (AMD EPYC, Intel Xeon)."]}